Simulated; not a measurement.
{"formula": "TiAl", "space_group": "I4_1/amd", "property": "relaxed structure and formation energy", "method": {"name": "r²SCAN", "program": "dft", "known_error": "On alloys and other crystals with few anions or none in our tests, it missed measured formation enthalpies by 0.05 eV per atom and volumes by 1.5% on average. Its competing phases and elements may have used any of our builds. Put on one zero, their energies agreed within 0.13 meV per atom in nine of ten, but about one magnetic run in fifty ended in another state."}, "notes": ["A learned potential took the relaxation's first steps, and DFT finished it. No distortion of lower symmetry was looked for, except any that an order of spins or orbitals brings, so the crystal may be unstable against one.", "The hull is built from a list of measured and predicted phases of these elements, in the same method. Most of those were relaxed by a learned potential and then loosely by DFT, which in a few left the potential's cell as it was.", "In our tests the cohesive energies of 22 transition metals missed by 0.4 eV per atom on average, and a compound carries its elements' errors in proportion.", "The states at the Fermi level are averaged over about 0.1 eV.", "The formation energy is relative to ω-Ti (lower in r²SCAN than its usual form) and fcc Al."], "values": {"formation_energy_eV_per_atom": -0.401, "energy_above_hull_meV_per_atom": 43, "cohesive_energy_eV_per_atom": 4.54, "band_gap_eV": 0.0, "states_at_fermi_level_per_eV_per_atom": 0.42, "unenhanced_sommerfeld_coefficient_mJ_per_K2_per_mol_of_atoms": 0.98, "density_g_per_cm3": 3.83, "volume_Å3_per_atom": 16.22, "magnetic_order": "none", "dimensions_of_bonding": 3, "is_polar": false, "nearest_neighbours_Å": {"Ti–Al": 2.72}, "neighbours": {"Ti": "8 Al (4 at 2.72 and 4 at 2.92 Å) and 4 Ti at 2.92 Å [cuboctahedron]", "Al": "8 Ti (4 at 2.72 and 4 at 2.92 Å) and 4 Al at 2.92 Å [cuboctahedron]"}, "lowest_mixture_of_other_formulas": [{"formula": "Ti4Al3", "space_group": "P6/mmm", "share_of_atoms": 0.583, "formation_energy_eV_per_atom": -0.397, "structure_is_by_analogy": true}, {"formula": "Ti2Al3", "space_group": "P4/m", "share_of_atoms": 0.417, "formation_energy_eV_per_atom": -0.459, "structure_is_by_analogy": true}], "energy_above_that_mixture_meV_per_atom": 22}, "measured": ["Measured on TiAl (phase not stated): band gap 0 eV (metallic, no gap).", "Measured on TiAl (P4/mmm): band gap 0 eV (metallic, no gap).", "Measured on TiAl (L1_0, P4/mmm): cohesive energy 4.51 eV per atom.", "Measured on TiAl (γ, P4/mmm): density 3.83 g/cm³.", "Measured on TiAl (P4/mmm): density 3.9 g/cm³.", "Measured on TiAl (P4/mmm): formation enthalpy -73 kJ/mol (from fcc Al and alpha-Ti).", "Measured on TiAl (P4/mmm): formation enthalpy -17.4 kcal/mol (298 K).", "Measured on TiAl (P4/mmm): formation enthalpy -75.32 kJ/mol."], "structure": {"origin_choice": 2, "cell": {"a": 3.842, "c": 8.79}, "sites": [["Ti", "4a", 0, 0.75, 0.125], ["Al", "4b", 0, 0.25, 0.375]], "relaxed_in": "r²SCAN", "before_relaxation": {"source": "a calculated one from the Alexandria database", "space_group": "I4_1/amd", "origin_choice": 2, "cell": {"a": 3.854, "c": 8.815}, "sites": [["Ti", "4a", 0, 0.75, 0.125], ["Al", "4b", 0, 0.25, 0.375]]}}, "notes_on_the_results": {"notes": ["The crystal lies 43 meV per atom above another structure of this formula, one from the Materials Project in space group P4/mmm. That structure has a formation energy of −0.444 eV per atom and 16.1 Å³ per atom, and is listed with 2 atoms in its primitive cell. On its own mesh of k-points, that structure's gap is zero in r²SCAN. The Materials Project or the COD lists a sample in that space group.", "No lower state came from starting with parallel or opposed spins."]}, "run_times": {"relaxation_and_ground_state": ["The learned potential PET-MAD, first guess at the structure, which DFT may not use (4 atoms): 12 s on 4 vCPUs (AMD EPYC).", "r²SCAN single point, 10 runs: from 5 s (4 atoms, 512 k-points, light settings) to 13 s (8 atoms, 256 k-points, spin-polarised, light settings) on 4 vCPUs (AMD EPYC), summing to 87 s.", "r²SCAN relaxation (4 atoms, 600 k-points, 6 steps): 9 s on 4 vCPUs (AMD EPYC).", "r²SCAN relaxation (4 atoms, 3,456 k-points, 5 steps): 11 s on 16 vCPUs (AMD EPYC).", "r²SCAN single point with band energies (4 atoms, 800 k-points, bands at 278 k-points): 9 s on 4 vCPUs (AMD EPYC).", "Together these used 11 vCPU-minutes."]}}